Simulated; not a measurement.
{"material": "amorphous Ga₀.₇Zr₀.₃O₁.₄₁N₀.₁₆ on GaN", "family": "amorphous insulators on GaN and silicon carbide", "design": {"channel": "GaN", "host": "Ga", "guest": "Zr", "share": 0.3, "nitrogen": 0.1}, "what": "one periodic stack of amorphous Ga₀.₇Zr₀.₃O₁.₄₁N₀.₁₆ and GaN(0001), with two interfaces", "formula": "Ga152Zr14H18N128O73", "method": "Quenched from the melt with the learned potential PET-MAD, and partly relaxed in r²SCAN with the channel's inner planes held. The barriers use this stack's line-up, HSE06 edges for the channel, and dielectric-dependent PBE0 edges for the vibrating glass. The channel is two mirrored halves, whose backs are capped with hydrogen and face each other across a gap.", "check_against_measurements": {"summary": "Barriers for holes were compared with 18 photoemission values from three groups, mostly of simple oxides on GaN. A change of insulator within one group's values was 0.63 eV off, against 1.03 eV for predicting no change, but among the metal oxides alone it was hardly better than predicting no change. Barriers for electrons failed the same check (1.6 eV off, no better than no change), and oxynitrides, the interface's own dipole and the other properties are unchecked.", "properties": {"barrier for holes": {"bar": "missed, with an error in a change of 0.63 eV, where 0.5 was allowed and predicting no change gives 1.03", "least_change_taken_as_resolved": "0.65 eV"}}, "failed": {"barrier for electrons": "an error in a change of 1.63 eV, against a bar of 0.50 and 1.60 for predicting no change"}}, "known_limit": "Against 12 measured cases on GaN and SiC, ten of this method's conduction edges were within about 0.8 eV, as often high as low. MgO's was about 3 eV too low, and that of an oxide of Al and Ti 1.5 eV too high. So a change in the barrier for electrons between insulators was no better than predicting none.", "caveats": ["By our own rule, a cell is partly crystallised if its cations' strongest Bragg peak is over half a perfect crystal's. Glassy ones have 0.15 to 0.4 of it, and some lie between.", "The hybrid's gaps of these glasses can miss those of real films by about 2 eV either way. Silica's is 9.9 eV against a measured 8.9 (Afanas'ev and Stesmans, 2000), and MgO's barriers on GaN are 2.3 eV for holes and 0.1 for electrons, against a measured 1.2 and 2.8 (Supardan and colleagues, 2019)."], "against_photoemission": "This very pair wasn't compared. In the check's Ga₂O₃ on GaN, the insulator's conduction edge over the channel's valence edge is 0.38 eV below one group's measured value, and the barrier for holes is within 0.1 eV of one group's measured value. Nitrogen moves the valence edge, and this design may miss by another amount.", "quench_ps": 13.8, "partly_crystallised": false, "strongest_bragg_peak_of_the_cations": 0.261, "barriers_ev": {"electrons": 0.907, "holes": 0.627}, "r2scan_gap_at_one_k_point_ev": 1.947, "largest_force_left_ev_angstrom": 0.162, "structure_from_learned_potential": {"lattice_angstrom": [[9.567, 5.524, 0.0], [-9.567, 5.524, 0.0], [0.0, 0.0, 45.804]], "sites_fractional": [["Ga", 0.004, 0.5004, 0.6119], ["Ga", 0.1693, 0.8349, 0.6099], ["Ga", 0.0006, 0.9987, 0.6147], ["Ga", 0.1674, 0.3317, 0.6124], ["Ga", 0.3326, 0.6666, 0.6115], ["Ga", 0.3367, 0.1671, 0.6115], ["Ga", 0.5033, 0.5045, 0.6113], ["Ga", 0.6633, 0.8358, 0.6134], ["Ga", 0.4983, 0.9981, 0.6095], ["Ga", 0.6713, 0.3412, 0.6136], ["Ga", 0.8368, 0.6699, 0.6122], ["Ga", 0.8313, 0.1658, 0.6147], ["N", 0.167, 0.6665, 0.5978], ["N", 0.3347, 0.0029, 0.5968], ["N", 0.1665, 0.164, 0.5995], ["N", 0.3333, 0.4979, 0.5979], ["N", 0.4983, 0.8315, 0.5969], ["N", 0.5032, 0.3364, 0.5988], ["N", 0.6695, 0.6715, 0.5989], ["N", 0.8346, 0.0007, 0.6003], ["N", 0.6676, 0.1705, 0.5992], ["N", 0.8387, 0.5041, 0.5982], ["N", 0.0014, 0.8369, 0.5983], ["N", 0.9995, 0.3297, 0.5988], ["Ga", 0.1666, 0.6662, 0.5554], ["Ga", 0.3336, 0.0006, 0.5549], ["Ga", 0.166, 0.1658, 0.5563], ["Ga", 0.3331, 0.4995, 0.5557], ["Ga", 0.4998, 0.8326, 0.5552], ["Ga", 0.501, 0.3338, 0.5559], ["Ga", 0.6673, 0.6678, 0.556], ["Ga", 0.8337, 0.0002, 0.5569], ["Ga", 0.6677, 0.1681, 0.5563], ["Ga", 0.8341, 0.5006, 0.5559], ["Ga", 0.9997, 0.8342, 0.5558], ["Ga", 0.9996, 0.3323, 0.5562], ["N", 0.0, 0.5, 0.5419], ["N", 0.1667, 0.8333, 0.5419], ["N", 0.0, 0.0, 0.5419], ["N", 0.1667, 0.3333, 0.5419], ["N", 0.3333, 0.6667, 0.5419], ["N", 0.3333, 0.1667, 0.5419], ["N", 0.5, 0.5, 0.5419], ["N", 0.6667, 0.8333, 0.5419], ["N", 0.5, 0.0, 0.5419], ["N", 0.6667, 0.3333, 0.5419], ["N", 0.8333, 0.6667, 0.5419], ["N", 0.8333, 0.1667, 0.5419], ["Ga", 0.0, 0.5, 0.4992], ["Ga", 0.1667, 0.8333, 0.4992], ["Ga", 0.0, 0.0, 0.4992], ["Ga", 0.1667, 0.3333, 0.4992], ["Ga", 0.3333, 0.6667, 0.4992], ["Ga", 0.3333, 0.1667, 0.4992], ["Ga", 0.5, 0.5, 0.4992], ["Ga", 0.6667, 0.8333, 0.4992], ["Ga", 0.5, 0.0, 0.4992], ["Ga", 0.6667, 0.3333, 0.4992], ["Ga", 0.8333, 0.6667, 0.4992], ["Ga", 0.8333, 0.1667, 0.4992], ["N", 0.1667, 0.6667, 0.4852], ["N", 0.3333, 1.0, 0.4852], ["N", 0.1667, 0.1667, 0.4852], ["N", 0.3333, 0.5, 0.4852], ["N", 0.5, 0.8333, 0.4852], ["N", 0.5, 0.3333, 0.4852], ["N", 0.6667, 0.6667, 0.4852], ["N", 0.8333, 1.0, 0.4852], ["N", 0.6667, 0.1667, 0.4852], ["N", 0.8333, 0.5, 0.4852], ["N", 0.0, 0.8333, 0.4852], ["N", 1.0, 0.3333, 0.4852], ["Ga", 0.1667, 0.6667, 0.4425], ["Ga", 0.3333, 1.0, 0.4425], ["Ga", 0.1667, 0.1667, 0.4425], ["Ga", 0.3333, 0.5, 0.4425], ["Ga", 0.5, 0.8333, 0.4425], ["Ga", 0.5, 0.3333, 0.4425], ["Ga", 0.6667, 0.6667, 0.4425], ["Ga", 0.8333, 1.0, 0.4425], ["Ga", 0.6667, 0.1667, 0.4425], ["Ga", 0.8333, 0.5, 0.4425], ["Ga", 0.0, 0.8333, 0.4425], ["Ga", 1.0, 0.3333, 0.4425], ["N", 0.0, 0.5, 0.4285], ["N", 0.1667, 0.8333, 0.4285], ["N", 0.0, 0.0, 0.4285], ["N", 0.1667, 0.3333, 0.4285], ["N", 0.3333, 0.6667, 0.4285], ["N", 0.3333, 0.1667, 0.4285], ["N", 0.5, 0.5, 0.4285], ["N", 0.6667, 0.8333, 0.4285], ["N", 0.5, 0.0, 0.4285], ["N", 0.6667, 0.3333, 0.4285], ["N", 0.8333, 0.6667, 0.4285], ["N", 0.8333, 0.1667, 0.4285], ["Ga", 0.0, 0.5, 0.3857], ["Ga", 0.1667, 0.8333, 0.3857], ["Ga", 0.0, 0.0, 0.3857], ["Ga", 0.1667, 0.3333, 0.3857], ["Ga", 0.3333, 0.6667, 0.3857], ["Ga", 0.3333, 0.1667, 0.3857], ["Ga", 0.5, 0.5, 0.3857], ["Ga", 0.6667, 0.8333, 0.3857], ["Ga", 0.5, 0.0, 0.3857], ["Ga", 0.6667, 0.3333, 0.3857], ["Ga", 0.8333, 0.6667, 0.3857], ["Ga", 0.8333, 0.1667, 0.3857], ["N", 0.1667, 0.6667, 0.3718], ["N", 0.3333, 1.0, 0.3718], ["N", 0.1667, 0.1667, 0.3718], ["N", 0.3333, 0.5, 0.3718], ["N", 0.5, 0.8333, 0.3718], ["N", 0.5, 0.3333, 0.3718], ["N", 0.6667, 0.6667, 0.3718], ["N", 0.8333, 1.0, 0.3718], ["N", 0.6667, 0.1667, 0.3718], ["N", 0.8333, 0.5, 0.3718], ["N", 0.0, 0.8333, 0.3718], ["N", 1.0, 0.3333, 0.3718], ["H", 0.3333, 1.0, 0.3495], ["H", 0.1667, 0.1667, 0.3495], ["H", 0.3333, 0.5, 0.3495], ["H", 0.5, 0.8333, 0.3495], ["H", 0.6667, 0.6667, 0.3495], ["H", 0.6667, 0.1667, 0.3495], ["H", 0.8333, 0.5, 0.3495], ["H", 0.0, 0.8333, 0.3495], ["H", 1.0, 0.3333, 0.3495], ["Ga", 0.0027, 0.4991, 0.9986], ["Ga", 0.1697, 0.8365, 0.0003], ["Ga", 0.9989, 0.0005, 0.0015], ["Ga", 0.1701, 0.3376, 0.0019], ["Ga", 0.3347, 0.6719, 0.998], ["Ga", 0.3315, 0.1665, 0.9996], ["Ga", 0.5082, 0.501, 0.9988], ["Ga", 0.6621, 0.8281, 0.9999], ["Ga", 0.5011, 0.0017, 0.0017], ["Ga", 0.6688, 0.335, 0.9997], ["Ga", 0.8387, 0.6684, 0.0005], ["Ga", 0.8339, 0.1657, 0.001], ["N", 0.1676, 0.6667, 0.0137], ["N", 0.3349, 0.0036, 0.0145], ["N", 0.1666, 0.1686, 0.0148], ["N", 0.341, 0.506, 0.0122], ["N", 0.4982, 0.8334, 0.0144], ["N", 0.4996, 0.3315, 0.0136], ["N", 0.6705, 0.6638, 0.0143], ["N", 0.8302, 0.9974, 0.0138], ["N", 0.6697, 0.1684, 0.0143], ["N", 0.8373, 0.5002, 0.0137], ["N", 0.0019, 0.8357, 0.0144], ["N", 0.0005, 0.3335, 0.014], ["Ga", 0.167, 0.6665, 0.0562], ["Ga", 0.3333, 0.0006, 0.0568], ["Ga", 0.1671, 0.1668, 0.0571], ["Ga", 0.3355, 0.502, 0.056], ["Ga", 0.4994, 0.8328, 0.0567], ["Ga", 0.4999, 0.333, 0.0563], ["Ga", 0.6672, 0.6659, 0.0566], ["Ga", 0.8326, 0.9993, 0.0567], ["Ga", 0.6671, 0.1671, 0.0568], ["Ga", 0.8342, 0.5, 0.0563], ["Ga", 0.0002, 0.8333, 0.0568], ["Ga", 0.9998, 0.3339, 0.0568], ["N", 0.0, 0.5, 0.0707], ["N", 0.1667, 0.8333, 0.0707], ["N", 0.0, 0.0, 0.0707], ["N", 0.1667, 0.3333, 0.0707], ["N", 0.3333, 0.6667, 0.0707], ["N", 0.3333, 0.1667, 0.0707], ["N", 0.5, 0.5, 0.0707], ["N", 0.6667, 0.8333, 0.0707], ["N", 0.5, 0.0, 0.0707], ["N", 0.6667, 0.3333, 0.0707], ["N", 0.8333, 0.6667, 0.0707], ["N", 0.8333, 0.1667, 0.0707], ["Ga", 0.0, 0.5, 0.1134], ["Ga", 0.1667, 0.8333, 0.1134], ["Ga", 0.0, 0.0, 0.1134], ["Ga", 0.1667, 0.3333, 0.1134], ["Ga", 0.3333, 0.6667, 0.1134], ["Ga", 0.3333, 0.1667, 0.1134], ["Ga", 0.5, 0.5, 0.1134], ["Ga", 0.6667, 0.8333, 0.1134], ["Ga", 0.5, 0.0, 0.1134], ["Ga", 0.6667, 0.3333, 0.1134], ["Ga", 0.8333, 0.6667, 0.1134], ["Ga", 0.8333, 0.1667, 0.1134], ["N", 0.1667, 0.6667, 0.1274], ["N", 0.3333, 1.0, 0.1274], ["N", 0.1667, 0.1667, 0.1274], ["N", 0.3333, 0.5, 0.1274], ["N", 0.5, 0.8333, 0.1274], ["N", 0.5, 0.3333, 0.1274], ["N", 0.6667, 0.6667, 0.1274], ["N", 0.8333, 1.0, 0.1274], ["N", 0.6667, 0.1667, 0.1274], ["N", 0.8333, 0.5, 0.1274], ["N", 0.0, 0.8333, 0.1274], ["N", 1.0, 0.3333, 0.1274], ["Ga", 0.1667, 0.6667, 0.1701], ["Ga", 0.3333, 1.0, 0.1701], ["Ga", 0.1667, 0.1667, 0.1701], ["Ga", 0.3333, 0.5, 0.1701], ["Ga", 0.5, 0.8333, 0.1701], ["Ga", 0.5, 0.3333, 0.1701], ["Ga", 0.6667, 0.6667, 0.1701], ["Ga", 0.8333, 1.0, 0.1701], ["Ga", 0.6667, 0.1667, 0.1701], ["Ga", 0.8333, 0.5, 0.1701], ["Ga", 0.0, 0.8333, 0.1701], ["Ga", 1.0, 0.3333, 0.1701], ["N", 0.0, 0.5, 0.1841], ["N", 0.1667, 0.8333, 0.1841], ["N", 0.0, 0.0, 0.1841], ["N", 0.1667, 0.3333, 0.1841], ["N", 0.3333, 0.6667, 0.1841], ["N", 0.3333, 0.1667, 0.1841], ["N", 0.5, 0.5, 0.1841], ["N", 0.6667, 0.8333, 0.1841], ["N", 0.5, 0.0, 0.1841], ["N", 0.6667, 0.3333, 0.1841], ["N", 0.8333, 0.6667, 0.1841], ["N", 0.8333, 0.1667, 0.1841], ["Ga", 0.0, 0.5, 0.2268], ["Ga", 0.1667, 0.8333, 0.2268], ["Ga", 0.0, 0.0, 0.2268], ["Ga", 0.1667, 0.3333, 0.2268], ["Ga", 0.3333, 0.6667, 0.2268], ["Ga", 0.3333, 0.1667, 0.2268], ["Ga", 0.5, 0.5, 0.2268], ["Ga", 0.6667, 0.8333, 0.2268], ["Ga", 0.5, 0.0, 0.2268], ["Ga", 0.6667, 0.3333, 0.2268], ["Ga", 0.8333, 0.6667, 0.2268], ["Ga", 0.8333, 0.1667, 0.2268], ["N", 0.1667, 0.6667, 0.2408], ["N", 0.3333, 1.0, 0.2408], ["N", 0.1667, 0.1667, 0.2408], ["N", 0.3333, 0.5, 0.2408], ["N", 0.5, 0.8333, 0.2408], ["N", 0.5, 0.3333, 0.2408], ["N", 0.6667, 0.6667, 0.2408], ["N", 0.8333, 1.0, 0.2408], ["N", 0.6667, 0.1667, 0.2408], ["N", 0.8333, 0.5, 0.2408], ["N", 0.0, 0.8333, 0.2408], ["N", 1.0, 0.3333, 0.2408], ["H", 0.3333, 1.0, 0.263], ["H", 0.1667, 0.1667, 0.263], ["H", 0.3333, 0.5, 0.263], ["H", 0.5, 0.8333, 0.263], ["H", 0.6667, 0.6667, 0.263], ["H", 0.6667, 0.1667, 0.263], ["H", 0.8333, 0.5, 0.263], ["H", 0.0, 0.8333, 0.263], ["H", 1.0, 0.3333, 0.263], ["O", 0.3517, 0.173, 0.6527], ["O", 0.8856, 0.8497, 0.848], ["N", 0.1408, 0.6853, 0.9112], ["O", 0.5295, 0.7133, 0.8597], ["O", 0.3367, 0.506, 0.6944], ["Zr", 0.1851, 0.8176, 0.8756], ["Zr", 0.537, 0.4129, 0.8261], ["Ga", 0.5139, 0.7046, 0.9337], ["O", 0.7534, 0.9928, 0.7029], ["O", 0.3009, 0.2557, 0.7163], ["O", 0.7727, 0.1984, 0.749], ["O", 0.5004, 0.8449, 0.9141], ["Ga", 0.2548, 0.0446, 0.8169], ["Ga", 0.1558, 0.1222, 0.8849], ["O", 0.4095, 0.5707, 0.7484], ["Zr", 0.4604, 0.1391, 0.8829], ["O", 0.289, 0.8979, 0.8093], ["Ga", 0.1186, 0.5859, 0.7783], ["N", 0.5311, 0.0234, 0.7825], ["O", 0.3201, 0.6374, 0.651], ["O", 0.2975, 0.1639, 0.9589], ["O", 0.5807, 0.3243, 0.8629], ["O", 0.0146, 0.4763, 0.6524], ["Zr", 0.3281, 0.3381, 0.9338], ["O", 0.0918, 0.9531, 0.9041], ["O", 0.5364, 0.029, 0.8588], ["O", 0.4327, 0.7064, 0.8077], ["O", 0.3474, 0.9718, 0.9082], ["O", 0.2675, 0.0375, 0.858], ["O", 0.6391, 0.7811, 0.9624], ["Ga", 0.4868, 0.6747, 0.6714], ["Ga", 0.7669, 0.4529, 0.8732], ["Ga", 0.0298, 0.5035, 0.8481], ["Ga", 0.7853, 0.5504, 0.7718], ["O", 0.0719, 0.164, 0.8557], ["Ga", 0.1703, 0.4854, 0.6731], ["O", 0.2465, 0.0154, 0.7604], ["O", 0.6758, 0.3295, 0.9599], ["Ga", 0.0823, 0.0944, 0.772], ["O", 0.6468, 0.6872, 0.6959], ["O", 0.4257, 0.2083, 0.8098], ["Zr", 0.9433, 0.1057, 0.6861], ["O", 0.8364, 0.1656, 0.9586], ["Ga", 0.3554, 0.8656, 0.9391], ["Zr", 0.7291, 0.0351, 0.7756], ["O", 0.2299, 0.2786, 0.7759], ["Ga", 0.5317, 0.6758, 0.7791], ["O", 0.3586, 0.5304, 0.9193], ["Ga", 0.6288, 0.2676, 0.7157], ["O", 0.7061, 0.9815, 0.8189], ["N", 0.023, 0.6741, 0.8504], ["Zr", 0.4679, 0.4141, 0.7437], ["Ga", 0.8411, 0.3417, 0.668], ["O", 0.3183, 0.7672, 0.8548], ["Ga", 0.337, 0.9181, 0.7692], ["N", 0.6678, 0.8397, 0.7607], ["Ga", 0.1494, 0.9881, 0.9427], ["Zr", 0.3594, 0.3413, 0.6758], ["O", 0.7692, 0.9628, 0.8778], ["Ga", 0.3539, 0.0143, 0.6702], ["O", 0.6419, 0.1515, 0.9068], ["O", 0.9675, 0.5848, 0.7586], ["O", 0.9399, 0.7123, 0.7025], ["O", 0.51, 0.0135, 0.9614], ["Ga", 0.0005, 0.1716, 0.9457], ["O", 0.0781, 0.0111, 0.8073], ["O", 0.5241, 0.2575, 0.7485], ["Ga", 0.6292, 0.0099, 0.6727], ["Ga", 0.118, 0.3437, 0.7902], ["O", 0.512, 0.5164, 0.6523], ["Ga", 0.8981, 0.703, 0.8297], ["O", 0.9516, 0.147, 0.7914], ["O", 0.1525, 0.5922, 0.7055], ["O", 0.7161, 0.581, 0.8502], ["O", 0.0224, 0.2975, 0.7007], ["O", 0.268, 0.7324, 0.7571], ["Ga", 0.6244, 0.9874, 0.8899], ["O", 0.5416, 0.1019, 0.6955], ["O", 0.8583, 0.3706, 0.8585], ["Zr", 0.1704, 0.5293, 0.9227], ["O", 0.7998, 0.5198, 0.91], ["Ga", 0.9308, 0.3297, 0.7317], ["O", 0.0008, 0.9913, 0.6579], ["O", 0.8558, 0.6588, 0.9597], ["O", 0.0059, 0.0174, 0.9606], ["O", 0.8564, 0.6931, 0.652], ["O", 0.3817, 0.4331, 0.8405], ["Zr", 0.7289, 0.567, 0.6869], ["Ga", 0.6957, 0.5476, 0.9371], ["Zr", 0.327, 0.5781, 0.8467], ["O", 0.3485, 0.2397, 0.8992], ["O", 0.177, 0.3229, 0.6535], ["N", 0.8128, 0.1602, 0.6569], ["O", 0.0251, 0.5109, 0.9578], ["Ga", 0.0332, 0.8391, 0.6712], ["O", 0.472, 0.9739, 0.6492], ["Ga", 0.5657, 0.2104, 0.7845], ["O", 0.1627, 0.3404, 0.9611], ["Zr", 0.4764, 0.8973, 0.8245], ["O", 0.1626, 0.4953, 0.8761], ["O", 0.4741, 0.7858, 0.7045], ["Zr", 0.7052, 0.7494, 0.8743], ["Ga", 0.6693, 0.173, 0.9459], ["O", 0.1161, 0.2277, 0.9139], ["O", 0.0307, 0.0516, 0.7323], ["O", 0.5179, 0.4683, 0.9575], ["Ga", 0.3216, 0.6447, 0.7255], ["O", 0.6877, 0.5405, 0.7381], ["N", 0.1736, 0.8449, 0.9591], ["Ga", 0.0185, 0.6692, 0.9425], ["O", 0.5385, 0.5106, 0.7866], ["O", 0.0809, 0.4212, 0.7568], ["Ga", 0.6464, 0.8183, 0.7211], ["O", 0.5454, 0.3839, 0.6986], ["Zr", 0.9127, 0.0314, 0.8342], ["Ga", 0.206, 0.0659, 0.7256], ["O", 0.8457, 0.7047, 0.7934], ["O", 0.6469, 0.6603, 0.9134], ["O", 0.3329, 0.6903, 0.9567], ["N", 0.1358, 0.4985, 0.8136], ["O", 0.2074, 0.9572, 0.6968], ["O", 0.7104, 0.3871, 0.653], ["N", 0.8304, 0.4039, 0.707], ["Ga", 0.9945, 0.5961, 0.718], ["O", 0.1815, 0.8566, 0.6493], ["O", 0.6967, 0.3901, 0.7965], ["O", 0.625, 0.8434, 0.6526]]}, "structure_after_r2scan": {"lattice_angstrom": [[9.567, 5.524, 0.0], [-9.567, 5.524, 0.0], [0.0, 0.0, 45.804]], "sites_fractional": [["Ga", 0.0018, 0.4994, 0.6122], ["Ga", 0.1665, 0.8336, 0.6097], ["Ga", 0.9994, 0.998, 0.6147], ["Ga", 0.1657, 0.3318, 0.6123], ["Ga", 0.3313, 0.6664, 0.6114], ["Ga", 0.3347, 0.1674, 0.6117], ["Ga", 0.5, 0.5041, 0.6115], ["Ga", 0.6616, 0.8357, 0.6137], ["Ga", 0.4966, 0.9985, 0.6102], ["Ga", 0.6692, 0.341, 0.6144], ["Ga", 0.8342, 0.6689, 0.6128], ["Ga", 0.8299, 0.1657, 0.615], ["N", 0.165, 0.6656, 0.5979], ["N", 0.3328, 0.0026, 0.597], ["N", 0.1649, 0.1638, 0.5994], ["N", 0.3312, 0.4983, 0.5977], ["N", 0.497, 0.8324, 0.5972], ["N", 0.5017, 0.3364, 0.5991], ["N", 0.6676, 0.6714, 0.5991], ["N", 0.8333, 0.0003, 0.6005], ["N", 0.666, 0.1706, 0.5996], ["N", 0.8366, 0.5034, 0.5986], ["N", 0.9989, 0.8357, 0.5983], ["N", 0.9977, 0.3296, 0.5988], ["Ga", 0.1663, 0.6659, 0.5555], ["Ga", 0.3336, 0.0007, 0.555], ["Ga", 0.1659, 0.1659, 0.5563], ["Ga", 0.3329, 0.4995, 0.5556], ["Ga", 0.4998, 0.8328, 0.5554], ["Ga", 0.501, 0.3339, 0.5562], ["Ga", 0.6671, 0.6679, 0.5563], ["Ga", 0.8335, 0.0003, 0.557], ["Ga", 0.6675, 0.1681, 0.5566], ["Ga", 0.8339, 0.5005, 0.5562], ["Ga", 0.9992, 0.834, 0.5559], ["Ga", 0.9994, 0.3323, 0.5563], ["N", 0.0, 0.5, 0.5419], ["N", 0.1667, 0.8333, 0.5419], ["N", 0.0, 0.0, 0.5419], ["N", 0.1667, 0.3333, 0.5419], ["N", 0.3333, 0.6667, 0.5419], ["N", 0.3333, 0.1667, 0.5419], ["N", 0.5, 0.5, 0.5419], ["N", 0.6667, 0.8333, 0.5419], ["N", 0.5, 0.0, 0.5419], ["N", 0.6667, 0.3333, 0.5419], ["N", 0.8333, 0.6667, 0.5419], ["N", 0.8333, 0.1667, 0.5419], ["Ga", 0.0, 0.5, 0.4992], ["Ga", 0.1667, 0.8333, 0.4992], ["Ga", 0.0, 0.0, 0.4992], ["Ga", 0.1667, 0.3333, 0.4992], ["Ga", 0.3333, 0.6667, 0.4992], ["Ga", 0.3333, 0.1667, 0.4992], ["Ga", 0.5, 0.5, 0.4992], ["Ga", 0.6667, 0.8333, 0.4992], ["Ga", 0.5, 0.0, 0.4992], ["Ga", 0.6667, 0.3333, 0.4992], ["Ga", 0.8333, 0.6667, 0.4992], ["Ga", 0.8333, 0.1667, 0.4992], ["N", 0.1667, 0.6667, 0.4852], ["N", 0.3333, 1.0, 0.4852], ["N", 0.1667, 0.1667, 0.4852], ["N", 0.3333, 0.5, 0.4852], ["N", 0.5, 0.8333, 0.4852], ["N", 0.5, 0.3333, 0.4852], ["N", 0.6667, 0.6667, 0.4852], ["N", 0.8333, 1.0, 0.4852], ["N", 0.6667, 0.1667, 0.4852], ["N", 0.8333, 0.5, 0.4852], ["N", 0.0, 0.8333, 0.4852], ["N", 1.0, 0.3333, 0.4852], ["Ga", 0.1667, 0.6667, 0.4425], ["Ga", 0.3333, 1.0, 0.4425], ["Ga", 0.1667, 0.1667, 0.4425], ["Ga", 0.3333, 0.5, 0.4425], ["Ga", 0.5, 0.8333, 0.4425], ["Ga", 0.5, 0.3333, 0.4425], ["Ga", 0.6667, 0.6667, 0.4425], ["Ga", 0.8333, 1.0, 0.4425], ["Ga", 0.6667, 0.1667, 0.4425], ["Ga", 0.8333, 0.5, 0.4425], ["Ga", 0.0, 0.8333, 0.4425], ["Ga", 1.0, 0.3333, 0.4425], ["N", 0.0, 0.5, 0.4285], ["N", 0.1667, 0.8333, 0.4285], ["N", 0.0, 0.0, 0.4285], ["N", 0.1667, 0.3333, 0.4285], ["N", 0.3333, 0.6667, 0.4285], ["N", 0.3333, 0.1667, 0.4285], ["N", 0.5, 0.5, 0.4285], ["N", 0.6667, 0.8333, 0.4285], ["N", 0.5, 0.0, 0.4285], ["N", 0.6667, 0.3333, 0.4285], ["N", 0.8333, 0.6667, 0.4285], ["N", 0.8333, 0.1667, 0.4285], ["Ga", 0.0, 0.5, 0.3857], ["Ga", 0.1667, 0.8333, 0.3857], ["Ga", 0.0, 0.0, 0.3857], ["Ga", 0.1667, 0.3333, 0.3857], ["Ga", 0.3333, 0.6667, 0.3857], ["Ga", 0.3333, 0.1667, 0.3857], ["Ga", 0.5, 0.5, 0.3857], ["Ga", 0.6667, 0.8333, 0.3857], ["Ga", 0.5, 0.0, 0.3857], ["Ga", 0.6667, 0.3333, 0.3857], ["Ga", 0.8333, 0.6667, 0.3857], ["Ga", 0.8333, 0.1667, 0.3857], ["N", 0.1667, 0.6667, 0.3718], ["N", 0.3333, 1.0, 0.3718], ["N", 0.1667, 0.1667, 0.3718], ["N", 0.3333, 0.5, 0.3718], ["N", 0.5, 0.8333, 0.3718], ["N", 0.5, 0.3333, 0.3718], ["N", 0.6667, 0.6667, 0.3718], ["N", 0.8333, 1.0, 0.3718], ["N", 0.6667, 0.1667, 0.3718], ["N", 0.8333, 0.5, 0.3718], ["N", 0.0, 0.8333, 0.3718], ["N", 1.0, 0.3333, 0.3718], ["H", 0.3333, 1.0, 0.3495], ["H", 0.1667, 0.1667, 0.3495], ["H", 0.3333, 0.5, 0.3495], ["H", 0.5, 0.8333, 0.3495], ["H", 0.6667, 0.6667, 0.3495], ["H", 0.6667, 0.1667, 0.3495], ["H", 0.8333, 0.5, 0.3495], ["H", 0.0, 0.8333, 0.3495], ["H", 1.0, 0.3333, 0.3495], ["Ga", 0.0015, 0.4984, 0.9983], ["Ga", 0.1674, 0.8341, 0.9999], ["Ga", 0.9981, 0.9989, 0.0015], ["Ga", 0.1689, 0.3362, 0.0017], ["Ga", 0.334, 0.6705, 0.9982], ["Ga", 0.3307, 0.1651, 0.9995], ["Ga", 0.5077, 0.5, 0.9987], ["Ga", 0.6611, 0.8262, 0.9999], ["Ga", 0.4995, 0.9998, 0.0016], ["Ga", 0.668, 0.3331, 0.9996], ["Ga", 0.8378, 0.6677, 0.0012], ["Ga", 0.8326, 0.1643, 0.0008], ["N", 0.1666, 0.6651, 0.0135], ["N", 0.3332, 0.0018, 0.0143], ["N", 0.166, 0.1677, 0.0147], ["N", 0.34, 0.5045, 0.0121], ["N", 0.4977, 0.8323, 0.0144], ["N", 0.499, 0.3304, 0.0135], ["N", 0.6694, 0.6626, 0.0146], ["N", 0.8293, 0.996, 0.0137], ["N", 0.6686, 0.1664, 0.0143], ["N", 0.8365, 0.4988, 0.0138], ["N", 0.0015, 0.8351, 0.0147], ["N", 0.9995, 0.3326, 0.0138], ["Ga", 0.1667, 0.6663, 0.0561], ["Ga", 0.3331, 0.0004, 0.0567], ["Ga", 0.167, 0.1668, 0.057], ["Ga", 0.3354, 0.5018, 0.0559], ["Ga", 0.4993, 0.8328, 0.0566], ["Ga", 0.4998, 0.3329, 0.0562], ["Ga", 0.6669, 0.6657, 0.0567], ["Ga", 0.8324, 0.9991, 0.0566], ["Ga", 0.6669, 0.1669, 0.0568], ["Ga", 0.8341, 0.4997, 0.0563], ["Ga", 0.0003, 0.8334, 0.057], ["Ga", 0.9996, 0.3338, 0.0566], ["N", 0.0, 0.5, 0.0707], ["N", 0.1667, 0.8333, 0.0707], ["N", 0.0, 0.0, 0.0707], ["N", 0.1667, 0.3333, 0.0707], ["N", 0.3333, 0.6667, 0.0707], ["N", 0.3333, 0.1667, 0.0707], ["N", 0.5, 0.5, 0.0707], ["N", 0.6667, 0.8333, 0.0707], ["N", 0.5, 0.0, 0.0707], ["N", 0.6667, 0.3333, 0.0707], ["N", 0.8333, 0.6667, 0.0707], ["N", 0.8333, 0.1667, 0.0707], ["Ga", 0.0, 0.5, 0.1134], ["Ga", 0.1667, 0.8333, 0.1134], ["Ga", 0.0, 0.0, 0.1134], ["Ga", 0.1667, 0.3333, 0.1134], ["Ga", 0.3333, 0.6667, 0.1134], ["Ga", 0.3333, 0.1667, 0.1134], ["Ga", 0.5, 0.5, 0.1134], ["Ga", 0.6667, 0.8333, 0.1134], ["Ga", 0.5, 0.0, 0.1134], ["Ga", 0.6667, 0.3333, 0.1134], ["Ga", 0.8333, 0.6667, 0.1134], ["Ga", 0.8333, 0.1667, 0.1134], ["N", 0.1667, 0.6667, 0.1274], ["N", 0.3333, 1.0, 0.1274], ["N", 0.1667, 0.1667, 0.1274], ["N", 0.3333, 0.5, 0.1274], ["N", 0.5, 0.8333, 0.1274], ["N", 0.5, 0.3333, 0.1274], ["N", 0.6667, 0.6667, 0.1274], ["N", 0.8333, 1.0, 0.1274], ["N", 0.6667, 0.1667, 0.1274], ["N", 0.8333, 0.5, 0.1274], ["N", 0.0, 0.8333, 0.1274], ["N", 1.0, 0.3333, 0.1274], ["Ga", 0.1667, 0.6667, 0.1701], ["Ga", 0.3333, 1.0, 0.1701], ["Ga", 0.1667, 0.1667, 0.1701], ["Ga", 0.3333, 0.5, 0.1701], ["Ga", 0.5, 0.8333, 0.1701], ["Ga", 0.5, 0.3333, 0.1701], ["Ga", 0.6667, 0.6667, 0.1701], ["Ga", 0.8333, 1.0, 0.1701], ["Ga", 0.6667, 0.1667, 0.1701], ["Ga", 0.8333, 0.5, 0.1701], ["Ga", 0.0, 0.8333, 0.1701], ["Ga", 1.0, 0.3333, 0.1701], ["N", 0.0, 0.5, 0.1841], ["N", 0.1667, 0.8333, 0.1841], ["N", 0.0, 0.0, 0.1841], ["N", 0.1667, 0.3333, 0.1841], ["N", 0.3333, 0.6667, 0.1841], ["N", 0.3333, 0.1667, 0.1841], ["N", 0.5, 0.5, 0.1841], ["N", 0.6667, 0.8333, 0.1841], ["N", 0.5, 0.0, 0.1841], ["N", 0.6667, 0.3333, 0.1841], ["N", 0.8333, 0.6667, 0.1841], ["N", 0.8333, 0.1667, 0.1841], ["Ga", 0.0, 0.5, 0.2268], ["Ga", 0.1667, 0.8333, 0.2268], ["Ga", 0.0, 0.0, 0.2268], ["Ga", 0.1667, 0.3333, 0.2268], ["Ga", 0.3333, 0.6667, 0.2268], ["Ga", 0.3333, 0.1667, 0.2268], ["Ga", 0.5, 0.5, 0.2268], ["Ga", 0.6667, 0.8333, 0.2268], ["Ga", 0.5, 0.0, 0.2268], ["Ga", 0.6667, 0.3333, 0.2268], ["Ga", 0.8333, 0.6667, 0.2268], ["Ga", 0.8333, 0.1667, 0.2268], ["N", 0.1667, 0.6667, 0.2408], ["N", 0.3333, 1.0, 0.2408], ["N", 0.1667, 0.1667, 0.2408], ["N", 0.3333, 0.5, 0.2408], ["N", 0.5, 0.8333, 0.2408], ["N", 0.5, 0.3333, 0.2408], ["N", 0.6667, 0.6667, 0.2408], ["N", 0.8333, 1.0, 0.2408], ["N", 0.6667, 0.1667, 0.2408], ["N", 0.8333, 0.5, 0.2408], ["N", 0.0, 0.8333, 0.2408], ["N", 1.0, 0.3333, 0.2408], ["H", 0.3333, 1.0, 0.263], ["H", 0.1667, 0.1667, 0.263], ["H", 0.3333, 0.5, 0.263], ["H", 0.5, 0.8333, 0.263], ["H", 0.6667, 0.6667, 0.263], ["H", 0.6667, 0.1667, 0.263], ["H", 0.8333, 0.5, 0.263], ["H", 0.0, 0.8333, 0.263], ["H", 1.0, 0.3333, 0.263], ["O", 0.3455, 0.1715, 0.6531], ["O", 0.886, 0.8499, 0.8493], ["N", 0.1432, 0.6859, 0.9113], ["O", 0.5293, 0.7235, 0.8584], ["O", 0.3286, 0.5037, 0.6945], ["Zr", 0.1842, 0.8156, 0.8755], ["Zr", 0.5411, 0.4128, 0.8274], ["Ga", 0.5072, 0.7028, 0.9339], ["O", 0.7548, 0.9889, 0.7043], ["O", 0.2987, 0.249, 0.7173], ["O", 0.7765, 0.1981, 0.7489], ["O", 0.4971, 0.8429, 0.9138], ["Ga", 0.2524, 0.0387, 0.8169], ["Ga", 0.1545, 0.1185, 0.8848], ["O", 0.4114, 0.561, 0.7482], ["Zr", 0.4589, 0.138, 0.8827], ["O", 0.2895, 0.8934, 0.8097], ["Ga", 0.1203, 0.5833, 0.7796], ["N", 0.5328, 0.0204, 0.7831], ["O", 0.32, 0.6418, 0.651], ["O", 0.2962, 0.1619, 0.9589], ["O", 0.5847, 0.3295, 0.8658], ["O", 0.0107, 0.4745, 0.6527], ["Zr", 0.3249, 0.3344, 0.9338], ["O", 0.0896, 0.9496, 0.9043], ["O", 0.5335, 0.026, 0.8587], ["O", 0.4261, 0.6977, 0.8074], ["O", 0.346, 0.973, 0.9085], ["O", 0.2633, 0.0335, 0.8581], ["O", 0.6329, 0.7727, 0.9628], ["Ga", 0.4862, 0.6726, 0.6717], ["Ga", 0.772, 0.4607, 0.8752], ["Ga", 0.0286, 0.5004, 0.8492], ["Ga", 0.785, 0.5482, 0.7732], ["O", 0.073, 0.1648, 0.8557], ["Ga", 0.1707, 0.4894, 0.6724], ["O", 0.253, 0.0135, 0.7612], ["O", 0.6755, 0.3244, 0.96], ["Ga", 0.0775, 0.0892, 0.7733], ["O", 0.6515, 0.6899, 0.6955], ["O", 0.4266, 0.2046, 0.8123], ["Zr", 0.9383, 0.0999, 0.6855], ["O", 0.8338, 0.1614, 0.9585], ["Ga", 0.3468, 0.8612, 0.9389], ["Zr", 0.7265, 0.0269, 0.7763], ["O", 0.2264, 0.2708, 0.7783], ["Ga", 0.5283, 0.6661, 0.7796], ["O", 0.3553, 0.5268, 0.9194], ["Ga", 0.6576, 0.2392, 0.7237], ["O", 0.7036, 0.974, 0.8189], ["N", 0.0197, 0.6704, 0.8512], ["Zr", 0.474, 0.4071, 0.7433], ["Ga", 0.8367, 0.3398, 0.6688], ["O", 0.3149, 0.7626, 0.855], ["Ga", 0.3386, 0.9119, 0.7698], ["N", 0.6616, 0.8331, 0.7616], ["Ga", 0.1469, 0.9849, 0.9427], ["Zr", 0.3522, 0.3388, 0.6768], ["O", 0.7691, 0.9649, 0.8778], ["Ga", 0.3392, 0.0067, 0.669], ["O", 0.64, 0.1502, 0.9069], ["O", 0.9681, 0.5815, 0.7604], ["O", 0.9392, 0.7068, 0.7032], ["O", 0.5053, 0.0081, 0.9614], ["Ga", 0.9979, 0.1678, 0.9457], ["O", 0.0739, 0.0025, 0.808], ["O", 0.5351, 0.2548, 0.7494], ["Ga", 0.628, 0.0091, 0.6735], ["Ga", 0.1178, 0.3398, 0.7919], ["O", 0.5019, 0.5151, 0.6519], ["Ga", 0.8982, 0.7045, 0.8306], ["O", 0.9483, 0.1438, 0.7922], ["O", 0.1483, 0.586, 0.7064], ["O", 0.716, 0.5826, 0.8513], ["O", 0.0276, 0.2866, 0.7021], ["O", 0.2688, 0.7264, 0.7576], ["Ga", 0.6221, 0.9867, 0.89], ["O", 0.5569, 0.0974, 0.6987], ["O", 0.8584, 0.3712, 0.8615], ["Zr", 0.1678, 0.5274, 0.9233], ["O", 0.8121, 0.5385, 0.9117], ["Ga", 0.9442, 0.3295, 0.7319], ["O", 0.9991, 0.9884, 0.6577], ["O", 0.8529, 0.6624, 0.9608], ["O", 0.0042, 0.0148, 0.9607], ["O", 0.8532, 0.6896, 0.6527], ["O", 0.3868, 0.4352, 0.8416], ["Zr", 0.7268, 0.5627, 0.6884], ["Ga", 0.6953, 0.5599, 0.9376], ["Zr", 0.3245, 0.5741, 0.8472], ["O", 0.3453, 0.2368, 0.8991], ["O", 0.1731, 0.3252, 0.6531], ["N", 0.8115, 0.159, 0.6573], ["O", 0.0217, 0.5094, 0.9573], ["Ga", 0.0263, 0.8323, 0.6717], ["O", 0.472, 0.9828, 0.6501], ["Ga", 0.5633, 0.2061, 0.7869], ["O", 0.16, 0.338, 0.9609], ["Zr", 0.476, 0.8894, 0.8252], ["O", 0.1609, 0.4916, 0.8769], ["O", 0.4719, 0.7787, 0.7053], ["Zr", 0.7011, 0.7508, 0.8741], ["Ga", 0.6649, 0.1669, 0.946], ["O", 0.1133, 0.2215, 0.914], ["O", 0.028, 0.0416, 0.7343], ["O", 0.5167, 0.4669, 0.9574], ["Ga", 0.3193, 0.6335, 0.7258], ["O", 0.694, 0.5378, 0.7385], ["N", 0.1675, 0.8396, 0.9589], ["Ga", 0.0074, 0.6627, 0.9407], ["O", 0.5421, 0.506, 0.7874], ["O", 0.0863, 0.4193, 0.7582], ["Ga", 0.6446, 0.8135, 0.7218], ["O", 0.5335, 0.4019, 0.6996], ["Zr", 0.9117, 0.0303, 0.8352], ["Ga", 0.204, 0.0608, 0.7269], ["O", 0.8412, 0.7026, 0.7945], ["O", 0.6411, 0.6611, 0.9129], ["O", 0.3312, 0.6881, 0.9569], ["N", 0.1339, 0.4939, 0.815], ["O", 0.2022, 0.9542, 0.6971], ["O", 0.7063, 0.3857, 0.6541], ["N", 0.8364, 0.3982, 0.7086], ["Ga", 0.9922, 0.5913, 0.7197], ["O", 0.1754, 0.8533, 0.6492], ["O", 0.698, 0.3872, 0.7983], ["O", 0.6218, 0.8445, 0.6529]]}, "definitions": "The barrier for holes is the channel's valence edge less the insulator's, and that for electrons is the insulator's conduction edge less the channel's. By our own rule, the glass's valence edge passes over one filled level for every 20 anions, which in oxides usually puts it 0.2 to 0.7 eV under the highest, and with nitrogen can put it further. Its conduction edge passes over up to as many empty levels that are spread over fewer than ten atoms.", "run_times": ["r²SCAN and HSE06 on the channel's crystal (4 atoms): 11 s on 16 vCPUs (Intel Xeon).", "melt, quench and vibrations of the glass with PET-MAD, 6 runs (113 atoms): 1,336 to 2,490 s each on 4 vCPUs (AMD EPYC, Intel Xeon).", "r²SCAN relaxation of the glass in the DFT code, 6 runs (113 atoms): 384 to 1,225 s each on 16 vCPUs (Intel Xeon).", "levels of the glass in the DFT code, once with HSE06 and twice with dielectric-dependent PBE0, 6 runs (113 atoms): 429 to 1,126 s each on 16 vCPUs (Intel Xeon).", "melt and quench of the insulator on the channel with PET-MAD, 10 runs (295 atoms): 810 to 1,778 s each on 16 vCPUs (AMD EPYC, Intel Xeon).", "r²SCAN relaxation of the stack in the DFT code, 10 runs (385 atoms): 361 to 1,089 s each on 16 vCPUs (Intel Xeon)."]}